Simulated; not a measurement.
{"molecule": "Ir(thd)(CO)", "what": "The cross section and rate for the ionisation of carbonyl(2,2,6,6-tetramethyl-3,5-heptanedionato)iridium by electrons, with its polarisability, in the gas", "formula": "C12H19IrO3", "ligands": {"thd": "2,2,6,6-tetramethyl-3,5-heptanedionato", "CO": "carbonyl"}, "about": "Each species is calculated as one molecule in vacuum, in its lowest form found. Molecules are chosen to fill series, and some have never been made.", "series": ["The ions of Ir(CO)X, in the gas", "The ions of Ir(thd)(CO)ₙ, in the gas"], "method": {"structure": "The lowest form found of the neutral, a singlet, from starts that the learned potential OrbMol-v2 proposed. It was relaxed in ωB97X-D3(BJ), in PySCF.", "cross_section": "The binary-encounter-Bethe (BEB) model of Kim and Rudd (Phys. Rev. A 50, 3954), a formula with no fitted constant, on the binding and kinetic energies of Hartree–Fock orbitals from PySCF 2.15.1. Those are in def2-TZVP. The level with the largest share (100%) of the orbital that ωB97X-D3(BJ)'s ion lacks is moved to ωB97M-V's vertical ionisation energy, as is any that lies above that, and the others keep Hartree–Fock's energies, which are often too deep. The rates depend strongly on those levels, so they're rougher than the peak. It's the total over all the ions that a collision gives, but leaves out excitation followed by autoionisation. Orbitals of like energies are listed together. Atoms beyond Ne have that basis uncontracted, and SBKJC core potentials, after Huo and Kim (Chem. Phys. Lett. 319, 576). Ionisation from those cores is left out.", "on_G₀W₀'s_levels": "The same sum, on ωB97X-D3(BJ)'s orbitals in that basis, with their binding energies from PySCF's G₀W₀ (density-fitted, by analytic continuation), and with no level moved. Each estimates a band of the photoelectron spectrum, without spin–orbit coupling, though beyond about 20 eV a real band often breaks up into satellites. Levels that DFT puts deeper than 40 eV only keep DFT's energies, and are marked so. A level's make-up is Löwdin's, in the free atoms' orbitals.", "dipole_and_polarisability": "ωB97M-V without its VV10 term, in PySCF, with all electrons in x2c-TZVPPall and diffuse functions. The polarisability is the electronic part alone, from the dipole in small static fields."}, "checks_against_measurements": ["On 1 measured peak cross section of a transition metal's compound, BEB on Hartree–Fock's levels is off by 0.30 Å² (2.0%), but that is too few to judge. BEB on G₀W₀'s levels is off by 9.7%.", "The rates, and the cross sections away from the peak, aren't checked.", "On 23 measured first photoelectron bands of transition metals' compounds (mostly closed shells), G₀W₀ is off by a mean of 0.25 eV (2.6%) and at most 0.7 eV, which passes the limit of 5% that was set beforehand. Their deeper levels aren't checked.", "On 16 measured polarisabilities (of hydrides, halides, three metallocenes and OsO4), ωB97M-V is off by a mean of 0.31 Å³ (3.6%), which passes the limit of 6% that was set beforehand, as do its trends. It had no case like this one, so this counts as unchecked."], "vertical_ionisation_energy_eV": {"ωB97M-V": 7.36, "PBE0-D3(BJ)": 7.34, "r²SCAN-D4": 7.36, "B2GP-PLYP-D3(BJ)": 7.58}, "Hartree–Fock_orbitals_[binding_eV,kinetic_eV,electrons]": [[8.6, 47.4, 2, "moved to the ionisation energy"], [9.0, 49.9, 2], [9.6, 58.0, 2], [10.2, 45.1, 2], [10.5, 62.9, 2], [11.8, 50.4, 2], [13.0, 35.4, 4], [13.0, 39.6, 6], [14.1, 29.5, 4], [14.3, 35.1, 4], [14.6, 33.2, 2], [14.6, 39.9, 2], [14.9, 32.9, 2], [15.2, 38.5, 2], [15.8, 37.9, 4], [16.1, 33.7, 2], [16.2, 28.3, 2], [16.6, 30.4, 4], [16.7, 49.0, 4], [17.0, 32.8, 2], [17.5, 47.9, 2], [17.7, 37.2, 2], [18.8, 35.4, 2], [19.2, 50.9, 2], [20.1, 52.4, 2], [20.2, 44.2, 2], [21.4, 60.1, 2], [22.5, 41.2, 2], [24.4, 46.0, 2], [25.5, 35.0, 8], [28.2, 42.5, 2], [30.4, 37.7, 4], [37.9, 70.3, 4], [39.9, 76.9, 2], [65.6, 59.9, 6], [113.0, 45.6, 2], [306.4, 435.9, 24], [560.2, 794.4, 6]], "BEB_cross_section_Å²": {"8 eV": 0.13, "10 eV": 0.724, "12 eV": 1.88, "15 eV": 4.56, "20 eV": 11.8, "30 eV": 23.6, "50 eV": 34.2, "70 eV": 36.9, "100 eV": 36.6, "200 eV": 29.8, "500 eV": 17.9, "1000 eV": 10.9}, "its_peak": {"eV": 80, "Å²": 37.2}, "BEB_rate_coefficient_for_Maxwellian_electrons_m³_per_s": {"kT = 2 eV": {"value": 1.1e-15, "with_the_methods'_highest_and_lowest_ionisation_energies": [1e-15, 1.1e-15]}, "kT = 3 eV": {"value": 7.5e-15, "with_the_methods'_highest_and_lowest_ionisation_energies": [7.2e-15, 7.5e-15]}, "kT = 5 eV": {"value": 4.5e-14, "with_the_methods'_highest_and_lowest_ionisation_energies": [4.5e-14, 4.5e-14]}, "kT = 10 eV": {"value": 2.4e-13, "with_the_methods'_highest_and_lowest_ionisation_energies": [2.4e-13, 2.4e-13]}}, "on_G₀W₀'s_levels": {"G₀W₀_levels_[binding_eV,kinetic_eV,electrons,make-up]": [[7.4, 47.0, 2, "74% Ir 5d, 22% Ir 6s"], [7.7, 57.1, 2, "64% Ir 5d"], [8.2, 56.7, 2, "70% Ir 5d"], [8.8, 63.6, 2, "68% Ir 5d, 24% O 2p"], [9.3, 42.8, 2, "54% C 2p, 28% Ir 5d"], [10.5, 54.0, 2, "50% C 2p, 35% O 2p"], [11.5, 48.3, 2, "44% C 2p, 29% O 2p"], [12.0, 36.7, 8, "70% C 2p, 21% H 1s"], [13.0, 45.4, 2, "40% C 2p, 33% O 2p"], [13.2, 36.9, 4, "48% C 2p, 30% H 1s"], [13.3, 30.1, 4, "56% C 2p, 40% H 1s"], [13.5, 32.3, 2, "54% C 2p, 33% H 1s"], [13.9, 30.3, 2, "59% C 2p, 35% H 1s"], [13.9, 37.3, 2, "44% C 2p, 26% H 1s"], [14.4, 39.8, 4, "45% C 2p, 28% O 2p"], [14.7, 33.4, 2, "52% C 2p, 22% O 2p"], [14.9, 49.5, 4, "55% O 2p, 34% C 2p"], [15.1, 30.9, 4, "63% C 2p, 24% H 1s"], [15.3, 31.7, 4, "62% C 2p"], [15.4, 49.3, 2, "34% C 2p, 28% O 2p"], [16.1, 33.9, 2, "61% C 2p"], [16.9, 34.4, 2, "54% C 2p"], [17.0, 55.1, 2, "47% O 2p, 32% C 2p"], [17.6, 54.5, 2, "38% O 2p, 26% C 2p"], [17.9, 45.1, 2, "39% C 2p, 22% C 2s"], [18.5, 53.5, 2, "26% O 2p, 25% C 2s"], [19.7, 41.6, 2, "37% C 2p, 25% C 2s"], [21.2, 46.8, 2, "36% C 2p, 32% C 2s"], [22.5, 35.9, 8, "47% C 2s, 32% H 1s"], [23.9, 43.4, 2, "50% C 2s, 32% C 2p"], [26.0, 38.5, 4, "62% C 2s"], [31.9, 71.0, 4, "58% O 2s"], [33.6, 78.0, 2, "58% O 2s"], [58.0, 60.7, 2, "100% Ir 5p", "DFT's"], [59.4, 60.3, 4, "98% Ir 5p", "DFT's"], [102.1, 46.7, 2, "97% Ir 5s", "DFT's"], [280.3, 435.5, 24, "99% C 1s", "DFT's"], [524.0, 793.8, 6, "100% O 1s", "DFT's"]], "BEB_cross_section_Å²": {"8 eV": 0.164, "10 eV": 1.39, "12 eV": 3.03, "15 eV": 7.16, "20 eV": 16.5, "30 eV": 30.0, "50 eV": 41.2, "70 eV": 43.7, "100 eV": 42.8, "200 eV": 34.3, "500 eV": 20.3, "1000 eV": 12.4}, "its_peak": {"eV": 76, "Å²": 43.8}, "BEB_rate_coefficient_for_Maxwellian_electrons_m³_per_s": {"kT = 2 eV": 1.8e-15, "kT = 3 eV": 1.1e-14, "kT = 5 eV": 6.4e-14, "kT = 10 eV": 3.1e-13}, "agreement": "Its first level, at 7.42 eV, is 2% below ωB97M-V's vertical ionisation energy without its spin–orbit shift. Its peak is 18% above that on Hartree–Fock's levels, and its rate at kT = 3 eV is 53% above theirs."}, "in_ωB97M-V": {"dipole_moment_D": 4.32, "mean_polarisability_Å³": 30.0}, "atoms_in_ωB97X-D3(BJ)_Å": "Ir 0.000 0.000 0.000; C 0.024 -5.496 0.134; C 0.528 -4.243 -0.592; C 0.029 -4.264 -2.049; C 2.068 -4.225 -0.567; C 0.040 -2.937 0.045; O 0.442 -1.881 -0.549; C -0.779 -2.926 1.188; C -1.275 -1.792 1.847; C -2.162 -1.908 3.097; C -2.441 -3.360 3.506; C -1.438 -1.188 4.251; C -3.497 -1.202 2.796; O -1.072 -0.566 1.523; H -1.075 -5.558 0.130; H 0.410 -6.392 -0.378; H 0.373 -5.534 1.178; H -1.072 -4.262 -2.089; H 0.389 -5.174 -2.554; H 0.396 -3.388 -2.603; H 2.459 -3.348 -1.103; H 2.460 -5.134 -1.050; H 2.445 -4.195 0.467; H -1.056 -3.887 1.604; H -2.971 -3.914 2.715; H -3.081 -3.365 4.401; H -1.516 -3.902 3.755; H -1.252 -0.134 4.003; H -0.471 -1.668 4.471; H -2.056 -1.230 5.162; H -3.335 -0.148 2.531; H -4.149 -1.245 3.683; H -4.022 -1.692 1.960; C -0.334 1.758 0.396; O -0.548 2.861 0.649", "run_times": ["ωB97X-D3(BJ) relaxations of a neutral species, with its vibrations, and its single points in four functionals and with spin–orbit coupling, and its ions at that structure, its Hartree–Fock orbitals and its dipole in small fields, in PySCF (35 atoms): 3,415 s on 32 vCPUs (Intel Xeon).", "ωB97X-D3(BJ) single points of a neutral and its cation, with the neutral's Hartree–Fock orbitals and G0W0 levels, in PySCF (35 atoms): 896 s on 32 vCPUs (AMD EPYC)."]}